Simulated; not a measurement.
{"formula": "SrZn(AsO4)(OH)", "space_group": "P2_12_12_1", "property": "band gap under pressure", "method": {"name": "r²SCAN, from cells of slightly less and more volume with the shape and atoms relaxed, at 0 K", "program": "dft", "known_error": "In our tests of r²SCAN on nine mostly stiff crystals without moments, the gap's dE/d ln V was on average 1.0 eV from the measured one and its dE/dP 7 meV per GPa, though a soft crystal's error per GPa can be many times that."}, "notes": ["The remaining notes are on the crystal's structure and ground state.", "The gap in r²SCAN is typically 20 to 30% too narrow, by our tests."], "caution": "Some of these results are doubtful; see the notes after them.", "structure": {"cell": {"a": 6.035, "b": 7.656, "c": 9.276}, "sites": [["Sr", "4a", 0.0278, 0.1341, 0.1687], ["Zn", "4a", 0.2345, 0.268, 0.5094], ["H", "4a", 0.0144, 0.0031, 0.4917], ["As", "4a", 0.0136, 0.6217, 0.6841], ["O", "4a", 0.005, 0.1115, 0.4365], ["O", "4a", 0.0096, 0.9462, 0.9293], ["O", "4a", 0.0671, 0.7917, 0.5728], ["O", "4a", 0.2288, 0.1457, 0.725], ["O", "4a", 0.2392, 0.6078, 0.7931]], "relaxed_in": "r²SCAN", "starting_structure": "a calculated one from the Materials Project"}, "values": {"gap_slope_with_pressure_meV_per_GPa": null, "gap_slope_with_log_volume_eV": null, "least_direct_gap_slope_with_log_volume_eV": null, "hydrostatic_bulk_modulus_GPa": 74.3}, "ground_state": {"method": "r²SCAN", "program": "dft", "energy_above_hull_meV_per_atom": 0, "band_gap_eV": 3.52, "magnetic_order": "none"}, "notes_on_the_results": {"notes": ["With 2% less and more volume (steps of 0.02 in ln V), and the shape and atoms relaxed, the pressure changes by +1.65 and −1.32 GPa, which is a bulk modulus of 74.3 GPa. Each 1% of volume changes a by 0.25%, b by 0.54% and c by 0.21%.", "The r²SCAN gap changes by −4 meV when squeezed and by +17 meV when stretched. Those make no single slope. The squeezed side alone gives a dE/d ln V of 0.21 eV and the stretched side 0.83, and neither counts as a result.", "The least direct gap changes by −4 meV when squeezed and by +17 meV when stretched. Those make no single slope. The squeezed side alone gives a dE/d ln V of 0.21 eV and the stretched side 0.83, and neither counts as a result."]}, "run_times": {"this_property": ["r²SCAN relaxation in a fixed cell, 8 runs (36 atoms, 90 k-points): from 30 s (2 steps) to 64 s (5 steps) on 16 vCPUs, summing to 5.8 min.", "r²SCAN single point with band energies, 3 runs (36 atoms, 24 k-points, bands at 46 k-points): 19 to 22 s each on 16 vCPUs, summing to 61 s.", "Together these used 1.8 vCPU-hours."]}}